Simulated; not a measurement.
{"material": "amorphous SiO₂/largely crystalline HfO₂ with an oxide layer of 75% Y and 25% Sr", "family": "dipole layers between amorphous silica and largely crystalline hafnia", "design": {"dopant": "Sr", "codopant": "Y", "share": 75}, "added_cations_1e14_per_cm2": {"Sr": 1.81, "Y": 5.44}, "method": "Learned potentials made this structure. NEP89 quenched the two films, and PET-MAD relaxed them, and then, with every mass set to 25 u, melted the middle of the stack at 5000 K, held it at 3200 K for 4.5 ps, cooled it to 1400 K in 9 ps and then to 100 K, and relaxed it. r²SCAN at 500 eV (PAW, Γ point, dipole correction) then relaxed it for up to 12 steps, towards 0.12 eV/Å. Atoms tagged 0 stayed where the potentials put them, and those tagged 2 moved as one body. The undoped stacks' and crystalline oxides' values were calculated beforehand in the DFT code, with the same PAW files. A threshold shift is the vacuum step of a blank, which is the same stack with a layer of HfO₂, less this stack's.", "check_against_measurements": "This method missed its check: for six elements, differences between mean shifts were 0.32 V off, where 0.25 was allowed and predicting no change gives 0.44. That supports a large change's direction, and not its size. The other quantities are unchecked. Measured with Sr alone, in other stacks: the most negative of five caps of unknown dose (Kirsch et al., Applied Physics Letters, 2008), whose shifts were 0.25 to 0.6 V in size (Sivasubramani et al., VLSI Symposium 2007). Measured with Y alone, in other stacks: −0.14 V for 0.1 nm of its oxide, and −0.22 V for 0.7 nm (Zheng et al., IEEE Transactions on Electron Devices, 2022).", "limits": "There is no silicon channel, gate metal or fixed charge, and the layer was put at the interface by hand. The potentials have no explicit long-range electrostatics. PET-MAD's energies favour large dipoles more than r²SCAN's do, so it probably exaggerates differences between layers. The slab's free faces can set its gap. The melt's height is fixed by an assumed volume for each oxide, which the added thickness mostly repeats.", "note": "This is one small glass. Its step scatters from glass to glass by 0.6 to 1.2 V, depending on the layer, so only the mean of many is a prediction. A state's shares are as the DFT code divides it among the atoms, and another division would give other shares.", "zero_of_the_shifts": "The blank only adds HfO₂ to HfO₂, which should shift nothing, yet its vacuum step lies 0.26 ± 0.05 V from that of the stack with no layer, for an unknown cause. So the zero of these shifts is unsure by about that much, and those from the blank were mostly more negative than the measured ones.", "threshold_shift_of_all_cells_V": {"mean": -0.587, "standard_error": 0.08, "cells": 128, "mean_from_the_stack_with_no_layer": -0.322}, "r2SCAN": {"vacuum_step_hafnia_less_silica_eV": -0.819, "slab_gap_eV": 4.328, "highest_filled_state_shares": {"O": 0.95, "Si": 0.01, "Hf": 0.02, "Y": 0.02, "Sr": 0.0}, "lowest_empty_state_shares": {"O": 0.4, "Si": 0.0, "Hf": 0.6, "Y": 0.0, "Sr": 0.0}, "threshold_shift_V": 0.052, "largest_force_left_eV_per_angstrom": 0.102, "dopants": {"Sr": {"effective_coordination_number": 4.66, "oxygen_bond_angstrom": 2.475, "share_of_its_oxygens_on_Si": 0.8, "share_of_its_oxygens_on_Hf": 0.2}, "Y": {"effective_coordination_number": 5.66, "oxygen_bond_angstrom": 2.271, "share_of_its_oxygens_on_Si": 0.45, "share_of_its_oxygens_on_Hf": 0.62}}, "Si_O_Si_bridges": 41, "oxygens_on_one_Si": 14, "O_O_bonds": 0}, "structure_from_the_learned_potentials": {"cell_angstrom": [10.5, 10.5, 29.0], "elements": "O Si Si O O Si Si O O Si O O O O O O Si Si O O O O O Si O O O O O Si O O Si Si Si O O O O O Si O Si O O Si O Si O O O O O O Si Si Si O Si O Si O O O O O Si Si Si O O O O O Hf O O O O O Hf O Hf O Hf O O O O Hf O O O O O Hf O Hf Hf O Hf O O Hf Hf O O O O Hf O O Hf O O Hf Hf O Hf Hf O Hf Hf O O O Hf O O O O Hf O Hf O O Hf Hf O O O O O O O O O O Y Sr O Y Sr Y O O O O Y Y O O Y", "tags": "1000100101101101111100110000111110100111001011001001100111001011001001112222122121212212112222211222212112121122122112121111112121122112221111111111111111111111111", "positions_angstrom": [[0.34, 3.3, 10.424], [0.858, 0.258, 6.471], [0.683, 7.931, 6.123], [0.767, 7.976, 7.753], [6.349, 0.917, 13.913], [5.648, 7.048, 6.378], [1.409, 3.101, 6.536], [4.639, 4.578, 11.835], [6.904, 7.275, 5.325], [0.414, 8.767, 13.811], [7.795, 5.931, 15.049], [8.52, 2.298, 7.999], [1.734, 7.988, 13.28], [5.423, 10.419, 11.653], [2.857, 6.079, 7.843], [0.766, 9.914, 14.849], [3.538, 3.385, 11.958], [4.994, 0.692, 13.058], [8.8, 7.671, 11.088], [2.042, 8.165, 9.666], [10.346, 3.455, 6.278], [1.143, 9.414, 5.589], [9.837, 3.23, 12.958], [9.294, 9.209, 11.176], [4.306, 6.373, 5.722], [8.108, 4.556, 6.777], [7.948, 8.412, 7.41], [8.141, 2.042, 5.525], [8.049, 10.233, 11.167], [7.586, 2.559, 9.335], [9.148, 5.165, 11.417], [1.717, 5.35, 9.89], [5.009, 6.135, 11.507], [8.178, 8.204, 5.789], [6.572, 10.492, 10.545], [1.36, 10.481, 7.994], [1.685, 6.778, 5.595], [10.126, 9.408, 12.525], [6.343, 9.347, 9.409], [3.493, 6.164, 15.226], [8.206, 0.493, 6.079], [6.148, 6.028, 7.526], [4.395, 2.944, 15.798], [6.993, 0.261, 7.174], [2.262, 3.803, 12.861], [8.673, 7.272, 15.342], [1.627, 2.932, 8.123], [8.802, 3.104, 6.602], [10.217, 9.538, 9.858], [5.395, 8.51, 7.107], [6.852, 3.969, 9.028], [8.381, 2.719, 10.748], [4.057, 6.578, 10.223], [9.749, 0.4, 6.593], [2.838, 5.842, 6.249], [1.705, 3.681, 9.634], [8.156, 6.258, 10.665], [6.604, 6.14, 11.053], [6.639, 9.308, 7.842], [1.596, 1.596, 5.903], [9.586, 3.561, 11.4], [2.412, 4.269, 5.963], [4.828, 7.062, 12.788], [6.549, 1.389, 9.705], [9.667, 7.594, 5.6], [8.064, 9.692, 5.084], [2.667, 6.636, 9.383], [0.899, 9.18, 8.844], [7.376, 5.182, 8.094], [8.349, 6.046, 9.06], [4.031, 4.192, 16.885], [2.982, 3.079, 10.42], [4.605, 6.604, 22.104], [4.275, 8.353, 23.915], [3.127, 10.104, 23.489], [7.084, 4.854, 23.869], [8.437, 5.044, 19.641], [9.528, 8.357, 23.912], [7.127, 10.107, 21.91], [8.083, 1.37, 16.143], [0.463, 1.354, 22.383], [9.186, 7.058, 16.936], [5.72, 4.853, 22.391], [2.872, 8.782, 16.49], [3.13, 3.103, 23.487], [1.832, 4.859, 23.865], [6.167, 3.116, 18.446], [7.133, 6.598, 21.908], [1.502, 4.07, 17.941], [7.276, 9.926, 19.663], [4.603, 3.104, 22.096], [4.601, 10.106, 22.105], [9.854, 6.607, 22.1], [1.83, 1.354, 23.855], [9.528, 4.859, 23.916], [1.831, 10.073, 19.737], [3.136, 8.44, 19.683], [8.383, 6.604, 23.492], [5.718, 1.356, 22.394], [9.526, 1.35, 23.911], [8.381, 3.105, 23.498], [3.673, 2.751, 19.2], [1.877, 3.108, 21.903], [1.847, 3.336, 19.79], [4.675, 4.659, 18.829], [7.133, 3.104, 21.911], [1.046, 1.443, 20.17], [9.853, 3.108, 22.107], [8.433, 1.157, 19.607], [9.418, 1.189, 17.534], [9.847, 10.104, 22.094], [7.086, 8.354, 23.861], [2.296, 5.535, 16.625], [1.877, 10.101, 21.902], [1.882, 6.603, 21.903], [7.667, 3.088, 19.737], [7.099, 6.568, 19.786], [4.272, 1.358, 23.915], [4.241, 8.516, 17.826], [3.13, 6.603, 23.49], [3.187, 4.981, 20.166], [4.946, 1.382, 18.544], [2.114, 6.674, 19.774], [0.975, 6.767, 18.035], [0.618, 4.957, 20.233], [8.498, 9.787, 17.844], [0.468, 4.858, 22.388], [0.584, 10.082, 18.083], [1.834, 8.356, 23.86], [5.352, 8.122, 16.138], [8.494, 8.092, 19.679], [8.381, 10.103, 23.491], [7.084, 1.358, 23.87], [9.933, 8.389, 18.311], [5.985, 8.3, 20.23], [4.274, 4.85, 23.91], [0.467, 8.358, 22.384], [5.716, 8.355, 22.391], [0.426, 1.743, 16.319], [5.957, 1.137, 20.264], [5.965, 4.872, 20.363], [5.843, 10.001, 18.125], [3.264, 0.152, 18.378], [0.626, 8.375, 20.158], [3.575, 6.461, 18.142], [9.103, 3.068, 18.21], [10.029, 7.446, 14.377], [4.987, 1.578, 16.512], [3.69, 8.168, 14.27], [0.859, 5.826, 12.888], [4.012, 10.312, 13.997], [2.142, 0.327, 16.232], [7.611, 2.892, 14.286], [9.96, 5.012, 18.04], [2.955, 2.393, 15.295], [6.138, 6.044, 18.06], [5.501, 3.746, 14.951], [4.296, 2.078, 12.546], [0.993, 2.956, 14.536], [5.706, 5.911, 15.806], [7.928, 8.661, 15.143], [0.819, 4.905, 15.42], [6.695, 10.198, 15.832]]}, "structure_after_r2SCAN": {"cell_angstrom": [10.5, 10.5, 29.0], "elements": "O Si Si O O Si Si O O Si O O O O O O Si Si O O O O O Si O O O O O Si O O Si Si Si O O O O O Si O Si O O Si O Si O O O O O O Si Si Si O Si O Si O O O O O Si Si Si O O O O O Hf O O O O O Hf O Hf O Hf O O O O Hf O O O O O Hf O Hf Hf O Hf O O Hf Hf O O O O Hf O O Hf O O Hf Hf O Hf Hf O Hf Hf O O O Hf O O O O Hf O Hf O O Hf Hf O O O O O O O O O O Y Sr O Y Sr Y O O O O Y Y O O Y", "tags": "1000100101101101111100110000111110100111001011001001100111001011001001112222122121212212112222211222212112121122122112121111112121122112221111111111111111111111111", "positions_angstrom": [[0.394, 3.321, 10.343], [0.858, 0.258, 6.471], [0.683, 7.931, 6.123], [0.767, 7.976, 7.753], [6.394, 0.957, 13.652], [5.648, 7.048, 6.378], [1.409, 3.101, 6.536], [4.784, 4.669, 11.644], [6.904, 7.275, 5.325], [0.528, 8.886, 13.575], [8.008, 5.923, 14.673], [8.52, 2.298, 7.999], [1.851, 8.213, 12.916], [5.305, 10.391, 11.562], [2.857, 6.079, 7.843], [0.83, 9.94, 14.708], [3.652, 3.519, 11.768], [4.98, 0.816, 12.903], [8.917, 7.698, 11.024], [2.033, 8.195, 9.669], [10.346, 3.455, 6.278], [1.143, 9.414, 5.589], [9.921, 3.279, 12.84], [9.283, 9.273, 11.101], [4.306, 6.373, 5.722], [8.108, 4.556, 6.777], [7.948, 8.412, 7.41], [8.141, 2.042, 5.525], [7.981, 10.213, 11.138], [7.587, 2.56, 9.329], [9.207, 5.195, 11.301], [1.733, 5.411, 9.889], [5.146, 6.225, 11.385], [8.178, 8.204, 5.789], [6.514, 10.488, 10.516], [1.36, 10.481, 7.994], [1.685, 6.778, 5.595], [10.149, 9.594, 12.392], [6.308, 9.336, 9.393], [3.539, 6.353, 14.727], [8.206, 0.493, 6.079], [6.148, 6.028, 7.526], [4.56, 3.201, 15.358], [6.993, 0.261, 7.174], [2.366, 3.984, 12.616], [8.843, 7.288, 14.96], [1.627, 2.932, 8.123], [8.802, 3.104, 6.602], [10.167, 9.592, 9.766], [5.395, 8.51, 7.107], [6.852, 3.969, 9.028], [8.42, 2.73, 10.715], [4.079, 6.706, 10.208], [9.749, 0.4, 6.593], [2.838, 5.842, 6.249], [1.751, 3.736, 9.577], [8.261, 6.311, 10.55], [6.692, 6.235, 10.835], [6.639, 9.308, 7.842], [1.596, 1.596, 5.903], [9.642, 3.599, 11.303], [2.412, 4.269, 5.963], [5.136, 7.107, 12.717], [6.537, 1.403, 9.707], [9.667, 7.594, 5.6], [8.064, 9.692, 5.084], [2.688, 6.686, 9.364], [0.899, 9.18, 8.844], [7.376, 5.182, 8.094], [8.441, 6.046, 8.955], [4.273, 4.485, 16.402], [3.1, 3.182, 10.245], [4.856, 6.817, 21.608], [4.526, 8.567, 23.419], [3.378, 10.317, 22.994], [7.335, 5.067, 23.373], [8.664, 5.248, 19.102], [9.779, 8.57, 23.417], [7.378, 10.32, 21.414], [8.365, 1.473, 15.685], [0.714, 1.567, 21.887], [9.321, 7.186, 16.556], [5.97, 5.066, 21.895], [3.044, 8.895, 16.138], [3.38, 3.317, 22.991], [2.083, 5.072, 23.37], [6.415, 3.345, 17.947], [7.384, 6.811, 21.412], [1.762, 4.278, 17.472], [7.505, 10.121, 19.191], [4.854, 3.317, 21.6], [4.852, 10.32, 21.609], [10.105, 6.821, 21.604], [2.081, 1.567, 23.36], [9.778, 5.072, 23.42], [2.06, 10.273, 19.257], [3.358, 8.64, 19.241], [8.634, 6.818, 22.997], [5.969, 1.569, 21.898], [9.776, 1.563, 23.415], [8.632, 3.318, 23.002], [3.914, 2.97, 18.681], [2.128, 3.321, 21.407], [2.105, 3.541, 19.308], [4.919, 4.894, 18.344], [7.384, 3.318, 21.415], [1.292, 1.651, 19.68], [10.104, 3.321, 21.611], [8.671, 1.335, 19.117], [9.665, 1.321, 17.116], [10.098, 10.317, 21.598], [7.337, 8.567, 23.365], [2.461, 5.801, 16.23], [2.128, 10.314, 21.406], [2.133, 6.817, 21.407], [7.898, 3.298, 19.234], [7.345, 6.772, 19.276], [4.523, 1.572, 23.419], [4.482, 8.688, 17.422], [3.38, 6.816, 22.995], [3.437, 5.18, 19.7], [5.182, 1.602, 18.05], [2.332, 6.863, 19.319], [1.17, 6.976, 17.578], [0.866, 5.162, 19.744], [8.69, 9.924, 17.349], [0.719, 5.071, 21.892], [0.775, 10.253, 17.67], [2.085, 8.569, 23.364], [5.488, 8.33, 15.649], [8.725, 8.315, 19.252], [8.632, 10.317, 22.996], [7.334, 1.572, 23.374], [10.159, 8.553, 17.87], [6.202, 8.509, 19.722], [4.525, 5.063, 23.414], [0.718, 8.571, 21.889], [5.966, 8.568, 21.895], [0.714, 1.899, 16.003], [6.206, 1.368, 19.766], [6.22, 5.09, 19.864], [6.07, 10.202, 17.643], [3.504, 0.35, 17.91], [0.858, 8.564, 19.694], [3.766, 6.664, 17.704], [9.318, 3.235, 17.709], [10.217, 7.493, 14.044], [5.217, 1.871, 16.057], [3.793, 8.375, 13.941], [1.031, 6.004, 12.557], [3.897, 10.58, 13.854], [2.413, 0.487, 15.775], [7.694, 2.977, 13.981], [10.18, 5.167, 17.501], [3.111, 2.642, 14.935], [6.31, 6.338, 17.568], [5.597, 3.973, 14.4], [4.394, 2.201, 12.311], [1.104, 3.188, 14.323], [5.836, 6.131, 15.179], [8.042, 8.624, 14.652], [0.864, 5.149, 15.157], [7.015, 10.237, 15.481]]}, "run_times": ["melt and quench of 2 cells with the learned potential PET-MAD, 64 runs (163 atoms): 2,223 to 6,086 s each on 4 vCPUs (AMD EPYC, Intel Xeon).", "r²SCAN relaxation, 128 runs (163 atoms): 107 to 1,267 s each on 16 vCPUs (AMD EPYC, Intel Xeon).", "HSE06 single point, 4 runs (163 atoms): 440 to 743 s each on 16 vCPUs (AMD EPYC)."]}